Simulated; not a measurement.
{"formula": "Ba3CaRu2O9", "space_group": "P6_3/mmc", "property": "altermagnetism and spin splitting", "method": {"name": "r²SCAN", "program": "dft", "known_error": "Its classing of a given order agreed with a second analysis for all 137 antiferromagnets in our tests, so it is as sure as the calculated order and structure."}, "notes": ["These values belong to the calculated collinear order, which may well not be the real one, and another order would have others.", "The remaining notes are on the crystal's structure and ground state.", "r²SCAN can choose the wrong magnetic order, or give one to a crystal that really has none."], "caution": "The crystal's structure or ground state is in some doubt; see the notes after the results.", "values": {"is_altermagnet": false, "largest_spin_moment_within_a_sphere_μB": 1.41, "best_other_order_less_best_altermagnet_meV_per_magnetic_atom": -22}, "structure": {"cell": {"a": 5.906, "c": 14.592}, "sites": [["Ba", "2b", 0, 0, 0.25], ["Ba", "4f", "1/3", "2/3", 0.0954], ["Ca", "2a", 0, 0, 0], ["Ru", "4f", "1/3", "2/3", 0.6585], ["O", "6h", 0.5155, 0.031, 0.25], ["O", "12k", 0.1779, 0.3558, 0.5896]], "relaxed_in": "r²SCAN", "starting_structure": "a measured one from the Crystallography Open Database"}, "ground_state": {"method": "r²SCAN", "program": "dft", "energy_above_hull_meV_per_atom": 0, "magnetic_order": "antiferromagnetic"}, "notes_on_the_results": {"notes": ["In the calculated order, spins are opposed in all of the Ru–Ru pairs at 2.67 Å. The real crystal's pattern can be another.", "It isn't an altermagnet, since an inversion takes one spin's atoms to the other's, which makes the two spins' bands the same at every k-point. Of the orders that were searched, the best altermagnet lies 22 meV per Ru higher. That compares the best order of each sort on the structure and k-points of the search's rougher runs, and so leaves out what each gains by relaxing.", "The remaining notes are on the crystal's structure and ground state.", "Without a U, the gap in r²SCAN of a compound with moments on an open d shell can be several times too narrow.", "The ground state leaves out spin–orbit coupling, which is strong on Ru, and can change or remove the moments, and with them the order and any gap."]}}